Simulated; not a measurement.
{"material": "amorphous Al₀.₆Hf₀.₄O₁.₂₄N₀.₃₁ on GaN", "family": "amorphous insulators on GaN and silicon carbide", "design": {"channel": "GaN", "host": "Al", "guest": "Hf", "share": 0.4, "nitrogen": 0.2}, "what": "one periodic stack of amorphous Al₀.₆Hf₀.₄O₁.₂₄N₀.₃₁ and GaN(0001), with two interfaces", "formula": "Al28Ga120Hf19H18N136O65", "method": "Quenched from the melt with the learned potential PET-MAD, and partly relaxed in r²SCAN with the channel's inner planes held. The barriers use this stack's line-up, HSE06 edges for the channel, and dielectric-dependent PBE0 edges for the vibrating glass. The channel is two mirrored halves, whose backs are capped with hydrogen and face each other across a gap.", "check_against_measurements": {"summary": "Barriers for holes were compared with 18 photoemission values from three groups, mostly of simple oxides on GaN. A change of insulator within one group's values was 0.63 eV off, against 1.03 eV for predicting no change, but among the metal oxides alone it was hardly better than predicting no change. Barriers for electrons failed the same check (1.6 eV off, no better than no change), and oxynitrides, the interface's own dipole and the other properties are unchecked.", "properties": {"barrier for holes": {"bar": "missed, with an error in a change of 0.63 eV, where 0.5 was allowed and predicting no change gives 1.03", "least_change_taken_as_resolved": "0.65 eV"}}, "failed": {"barrier for electrons": "an error in a change of 1.63 eV, against a bar of 0.50 and 1.60 for predicting no change"}}, "known_limit": "Against 12 measured cases on GaN and SiC, ten of this method's conduction edges were within about 0.8 eV, as often high as low. MgO's was about 3 eV too low, and that of an oxide of Al and Ti 1.5 eV too high. So a change in the barrier for electrons between insulators was no better than predicting none.", "caveats": ["By our own rule, a cell is partly crystallised if its cations' strongest Bragg peak is over half a perfect crystal's. Glassy ones have 0.15 to 0.4 of it, and some lie between.", "The hybrid's gaps of these glasses can miss those of real films by about 2 eV either way. Silica's is 9.9 eV against a measured 8.9 (Afanas'ev and Stesmans, 2000), and MgO's barriers on GaN are 2.3 eV for holes and 0.1 for electrons, against a measured 1.2 and 2.8 (Supardan and colleagues, 2019)."], "against_photoemission": "This very pair wasn't compared. In the check's Al₂O₃ on GaN, the insulator's conduction edge over the channel's valence edge is 0.13 eV above the median of 3 series of measurements (whose values span 0.8 eV), and the barrier for holes is within 0.1 eV of the median of 2 series of measurements (whose values span 0.8 eV). In the check's Al₀.₆₄Ti₀.₃₆O₁.₆₈ on GaN, the insulator's conduction edge over the channel's valence edge is 1.55 eV above one group's measured value, and the barrier for holes is 0.66 eV above one group's measured value. Nitrogen moves the valence edge, and this design may miss by another amount.", "quench_ps": 13.8, "partly_crystallised": false, "strongest_bragg_peak_of_the_cations": 0.195, "barriers_ev": {"electrons": 2.108, "holes": 0.239}, "r2scan_gap_at_one_k_point_ev": 1.383, "largest_force_left_ev_angstrom": 0.076, "structure_from_learned_potential": {"lattice_angstrom": [[9.567, 5.524, 0.0], [-9.567, 5.524, 0.0], [0.0, 0.0, 46.125]], "sites_fractional": [["Ga", 0.0021, 0.4981, 0.6068], ["Ga", 0.1767, 0.8362, 0.6052], ["Ga", 0.0055, 0.9989, 0.6079], ["Ga", 0.1693, 0.3307, 0.6064], ["Ga", 0.3322, 0.6606, 0.6098], ["Ga", 0.3405, 0.1711, 0.6104], ["Ga", 0.5032, 0.4979, 0.6044], ["Ga", 0.665, 0.8237, 0.6077], ["Ga", 0.5063, 0.9978, 0.6098], ["Ga", 0.6679, 0.3346, 0.611], ["Ga", 0.8437, 0.6656, 0.6067], ["Ga", 0.8353, 0.1714, 0.6097], ["N", 0.17, 0.664, 0.5931], ["N", 0.3441, 0.0069, 0.5955], ["N", 0.1715, 0.1647, 0.5947], ["N", 0.3343, 0.4978, 0.5934], ["N", 0.5001, 0.8286, 0.5951], ["N", 0.5033, 0.3301, 0.5939], ["N", 0.6748, 0.6643, 0.5933], ["N", 0.834, 0.9996, 0.597], ["N", 0.668, 0.1668, 0.5955], ["N", 0.8343, 0.4962, 0.5939], ["N", 0.0069, 0.8356, 0.5933], ["N", 0.0013, 0.3297, 0.594], ["Ga", 0.1673, 0.6658, 0.5514], ["Ga", 0.3358, 0.0021, 0.5524], ["Ga", 0.168, 0.1664, 0.552], ["Ga", 0.333, 0.5004, 0.5514], ["Ga", 0.4992, 0.8325, 0.5524], ["Ga", 0.5006, 0.3318, 0.5519], ["Ga", 0.6682, 0.6667, 0.5512], ["Ga", 0.8333, 0.0005, 0.5528], ["Ga", 0.6666, 0.167, 0.5528], ["Ga", 0.8327, 0.4988, 0.5518], ["Ga", 0.0007, 0.8336, 0.5512], ["Ga", 0.9996, 0.3325, 0.5517], ["N", 0.0, 0.5, 0.5381], ["N", 0.1667, 0.8333, 0.5381], ["N", 0.0, 0.0, 0.5381], ["N", 0.1667, 0.3333, 0.5381], ["N", 0.3333, 0.6667, 0.5381], ["N", 0.3333, 0.1667, 0.5381], ["N", 0.5, 0.5, 0.5381], ["N", 0.6667, 0.8333, 0.5381], ["N", 0.5, 0.0, 0.5381], ["N", 0.6667, 0.3333, 0.5381], ["N", 0.8333, 0.6667, 0.5381], ["N", 0.8333, 0.1667, 0.5381], ["Ga", 0.0, 0.5, 0.4957], ["Ga", 0.1667, 0.8333, 0.4957], ["Ga", 0.0, 0.0, 0.4957], ["Ga", 0.1667, 0.3333, 0.4957], ["Ga", 0.3333, 0.6667, 0.4957], ["Ga", 0.3333, 0.1667, 0.4957], ["Ga", 0.5, 0.5, 0.4957], ["Ga", 0.6667, 0.8333, 0.4957], ["Ga", 0.5, 0.0, 0.4957], ["Ga", 0.6667, 0.3333, 0.4957], ["Ga", 0.8333, 0.6667, 0.4957], ["Ga", 0.8333, 0.1667, 0.4957], ["N", 0.1667, 0.6667, 0.4818], ["N", 0.3333, 1.0, 0.4818], ["N", 0.1667, 0.1667, 0.4818], ["N", 0.3333, 0.5, 0.4818], ["N", 0.5, 0.8333, 0.4818], ["N", 0.5, 0.3333, 0.4818], ["N", 0.6667, 0.6667, 0.4818], ["N", 0.8333, 1.0, 0.4818], ["N", 0.6667, 0.1667, 0.4818], ["N", 0.8333, 0.5, 0.4818], ["N", 0.0, 0.8333, 0.4818], ["N", 1.0, 0.3333, 0.4818], ["Ga", 0.1667, 0.6667, 0.4394], ["Ga", 0.3333, 1.0, 0.4394], ["Ga", 0.1667, 0.1667, 0.4394], ["Ga", 0.3333, 0.5, 0.4394], ["Ga", 0.5, 0.8333, 0.4394], ["Ga", 0.5, 0.3333, 0.4394], ["Ga", 0.6667, 0.6667, 0.4394], ["Ga", 0.8333, 1.0, 0.4394], ["Ga", 0.6667, 0.1667, 0.4394], ["Ga", 0.8333, 0.5, 0.4394], ["Ga", 0.0, 0.8333, 0.4394], ["Ga", 1.0, 0.3333, 0.4394], ["N", 0.0, 0.5, 0.4255], ["N", 0.1667, 0.8333, 0.4255], ["N", 0.0, 0.0, 0.4255], ["N", 0.1667, 0.3333, 0.4255], ["N", 0.3333, 0.6667, 0.4255], ["N", 0.3333, 0.1667, 0.4255], ["N", 0.5, 0.5, 0.4255], ["N", 0.6667, 0.8333, 0.4255], ["N", 0.5, 0.0, 0.4255], ["N", 0.6667, 0.3333, 0.4255], ["N", 0.8333, 0.6667, 0.4255], ["N", 0.8333, 0.1667, 0.4255], ["Ga", 0.0, 0.5, 0.3831], ["Ga", 0.1667, 0.8333, 0.3831], ["Ga", 0.0, 0.0, 0.3831], ["Ga", 0.1667, 0.3333, 0.3831], ["Ga", 0.3333, 0.6667, 0.3831], ["Ga", 0.3333, 0.1667, 0.3831], ["Ga", 0.5, 0.5, 0.3831], ["Ga", 0.6667, 0.8333, 0.3831], ["Ga", 0.5, 0.0, 0.3831], ["Ga", 0.6667, 0.3333, 0.3831], ["Ga", 0.8333, 0.6667, 0.3831], ["Ga", 0.8333, 0.1667, 0.3831], ["N", 0.1667, 0.6667, 0.3692], ["N", 0.3333, 1.0, 0.3692], ["N", 0.1667, 0.1667, 0.3692], ["N", 0.3333, 0.5, 0.3692], ["N", 0.5, 0.8333, 0.3692], ["N", 0.5, 0.3333, 0.3692], ["N", 0.6667, 0.6667, 0.3692], ["N", 0.8333, 1.0, 0.3692], ["N", 0.6667, 0.1667, 0.3692], ["N", 0.8333, 0.5, 0.3692], ["N", 0.0, 0.8333, 0.3692], ["N", 1.0, 0.3333, 0.3692], ["H", 0.3333, 1.0, 0.3471], ["H", 0.1667, 0.1667, 0.3471], ["H", 0.3333, 0.5, 0.3471], ["H", 0.5, 0.8333, 0.3471], ["H", 0.6667, 0.6667, 0.3471], ["H", 0.6667, 0.1667, 0.3471], ["H", 0.8333, 0.5, 0.3471], ["H", 0.0, 0.8333, 0.3471], ["H", 1.0, 0.3333, 0.3471], ["Ga", 0.9985, 0.5015, 0.9996], ["Ga", 0.1699, 0.8391, 0.9994], ["Ga", 0.9988, 0.0028, 0.0007], ["Ga", 0.1645, 0.335, 0.9997], ["Ga", 0.3352, 0.6703, 0.0068], ["Ga", 0.3367, 0.1722, 0.0006], ["Ga", 0.5016, 0.5007, 0.0013], ["Ga", 0.6666, 0.8353, 0.9973], ["Ga", 0.4988, 0.0031, 0.9965], ["Ga", 0.6683, 0.3338, 0.999], ["Ga", 0.8321, 0.6639, 0.0001], ["Ga", 0.8259, 0.1635, 0.0026], ["N", 0.1679, 0.6715, 0.0137], ["N", 0.3344, 0.0033, 0.0131], ["N", 0.1666, 0.1676, 0.0139], ["N", 0.3326, 0.5012, 0.0143], ["N", 0.5005, 0.8385, 0.0139], ["N", 0.5019, 0.3368, 0.0149], ["N", 0.6676, 0.6691, 0.0132], ["N", 0.8317, 0.9975, 0.0146], ["N", 0.661, 0.1642, 0.0146], ["N", 0.8344, 0.5012, 0.0143], ["N", 0.0006, 0.8345, 0.0125], ["N", 0.9971, 0.3336, 0.0137], ["Ga", 0.1653, 0.6673, 0.0569], ["Ga", 0.3345, 0.0007, 0.0557], ["Ga", 0.167, 0.1665, 0.0563], ["Ga", 0.3333, 0.4987, 0.0572], ["Ga", 0.5024, 0.8365, 0.0565], ["Ga", 0.5008, 0.3336, 0.0566], ["Ga", 0.6671, 0.6676, 0.0559], ["Ga", 0.833, 0.999, 0.0565], ["Ga", 0.6651, 0.1664, 0.0563], ["Ga", 0.8327, 0.4996, 0.0562], ["Ga", 0.0, 0.8334, 0.0559], ["Ga", 0.9997, 0.3335, 0.0562], ["N", 0.0, 0.5, 0.0702], ["N", 0.1667, 0.8333, 0.0702], ["N", 0.0, 0.0, 0.0702], ["N", 0.1667, 0.3333, 0.0702], ["N", 0.3333, 0.6667, 0.0702], ["N", 0.3333, 0.1667, 0.0702], ["N", 0.5, 0.5, 0.0702], ["N", 0.6667, 0.8333, 0.0702], ["N", 0.5, 0.0, 0.0702], ["N", 0.6667, 0.3333, 0.0702], ["N", 0.8333, 0.6667, 0.0702], ["N", 0.8333, 0.1667, 0.0702], ["Ga", 0.0, 0.5, 0.1126], ["Ga", 0.1667, 0.8333, 0.1126], ["Ga", 0.0, 0.0, 0.1126], ["Ga", 0.1667, 0.3333, 0.1126], ["Ga", 0.3333, 0.6667, 0.1126], ["Ga", 0.3333, 0.1667, 0.1126], ["Ga", 0.5, 0.5, 0.1126], ["Ga", 0.6667, 0.8333, 0.1126], ["Ga", 0.5, 0.0, 0.1126], ["Ga", 0.6667, 0.3333, 0.1126], ["Ga", 0.8333, 0.6667, 0.1126], ["Ga", 0.8333, 0.1667, 0.1126], ["N", 0.1667, 0.6667, 0.1265], ["N", 0.3333, 1.0, 0.1265], ["N", 0.1667, 0.1667, 0.1265], ["N", 0.3333, 0.5, 0.1265], ["N", 0.5, 0.8333, 0.1265], ["N", 0.5, 0.3333, 0.1265], ["N", 0.6667, 0.6667, 0.1265], ["N", 0.8333, 1.0, 0.1265], ["N", 0.6667, 0.1667, 0.1265], ["N", 0.8333, 0.5, 0.1265], ["N", 0.0, 0.8333, 0.1265], ["N", 1.0, 0.3333, 0.1265], ["Ga", 0.1667, 0.6667, 0.1689], ["Ga", 0.3333, 1.0, 0.1689], ["Ga", 0.1667, 0.1667, 0.1689], ["Ga", 0.3333, 0.5, 0.1689], ["Ga", 0.5, 0.8333, 0.1689], ["Ga", 0.5, 0.3333, 0.1689], ["Ga", 0.6667, 0.6667, 0.1689], ["Ga", 0.8333, 1.0, 0.1689], ["Ga", 0.6667, 0.1667, 0.1689], ["Ga", 0.8333, 0.5, 0.1689], ["Ga", 0.0, 0.8333, 0.1689], ["Ga", 1.0, 0.3333, 0.1689], ["N", 0.0, 0.5, 0.1828], ["N", 0.1667, 0.8333, 0.1828], ["N", 0.0, 0.0, 0.1828], ["N", 0.1667, 0.3333, 0.1828], ["N", 0.3333, 0.6667, 0.1828], ["N", 0.3333, 0.1667, 0.1828], ["N", 0.5, 0.5, 0.1828], ["N", 0.6667, 0.8333, 0.1828], ["N", 0.5, 0.0, 0.1828], ["N", 0.6667, 0.3333, 0.1828], ["N", 0.8333, 0.6667, 0.1828], ["N", 0.8333, 0.1667, 0.1828], ["Ga", 0.0, 0.5, 0.2252], ["Ga", 0.1667, 0.8333, 0.2252], ["Ga", 0.0, 0.0, 0.2252], ["Ga", 0.1667, 0.3333, 0.2252], ["Ga", 0.3333, 0.6667, 0.2252], ["Ga", 0.3333, 0.1667, 0.2252], ["Ga", 0.5, 0.5, 0.2252], ["Ga", 0.6667, 0.8333, 0.2252], ["Ga", 0.5, 0.0, 0.2252], ["Ga", 0.6667, 0.3333, 0.2252], ["Ga", 0.8333, 0.6667, 0.2252], ["Ga", 0.8333, 0.1667, 0.2252], ["N", 0.1667, 0.6667, 0.2391], ["N", 0.3333, 1.0, 0.2391], ["N", 0.1667, 0.1667, 0.2391], ["N", 0.3333, 0.5, 0.2391], ["N", 0.5, 0.8333, 0.2391], ["N", 0.5, 0.3333, 0.2391], ["N", 0.6667, 0.6667, 0.2391], ["N", 0.8333, 1.0, 0.2391], ["N", 0.6667, 0.1667, 0.2391], ["N", 0.8333, 0.5, 0.2391], ["N", 0.0, 0.8333, 0.2391], ["N", 1.0, 0.3333, 0.2391], ["H", 0.3333, 1.0, 0.2612], ["H", 0.1667, 0.1667, 0.2612], ["H", 0.3333, 0.5, 0.2612], ["H", 0.5, 0.8333, 0.2612], ["H", 0.6667, 0.6667, 0.2612], ["H", 0.6667, 0.1667, 0.2612], ["H", 0.8333, 0.5, 0.2612], ["H", 0.0, 0.8333, 0.2612], ["H", 1.0, 0.3333, 0.2612], ["N", 0.6666, 0.6025, 0.6909], ["O", 0.7629, 0.5008, 0.7503], ["O", 0.4848, 0.5011, 0.9602], ["O", 0.8708, 0.419, 0.7033], ["O", 0.9551, 0.2129, 0.8464], ["O", 0.9916, 0.9531, 0.8413], ["Al", 0.3342, 0.34, 0.9467], ["Hf", 0.8589, 0.5445, 0.8591], ["O", 0.9927, 0.0021, 0.9582], ["Al", 0.7609, 0.3489, 0.7357], ["Al", 0.1878, 0.3118, 0.8871], ["O", 0.8024, 0.9772, 0.6805], ["Al", 0.3249, 0.946, 0.8245], ["O", 0.3615, 0.6635, 0.7591], ["O", 0.3814, 0.4393, 0.6966], ["N", 0.9306, 0.8419, 0.7095], ["Al", 0.5234, 0.7874, 0.8318], ["O", 0.2621, 0.3623, 0.8105], ["O", 0.856, 0.7135, 0.7931], ["O", 0.1745, 0.8679, 0.9578], ["Al", 0.7735, 0.9856, 0.718], ["O", 0.0207, 0.1707, 0.8993], ["N", 0.0786, 0.6504, 0.75], ["Al", 0.5463, 0.0358, 0.7922], ["N", 0.162, 0.3576, 0.7511], ["O", 0.1681, 0.9653, 0.7426], ["N", 0.6665, 0.3308, 0.9595], ["O", 0.6755, 0.1991, 0.8058], ["O", 0.2641, 0.9846, 0.8561], ["Al", 0.5313, 0.0483, 0.7284], ["O", 0.0239, 0.537, 0.9615], ["Hf", 0.0253, 0.6482, 0.7924], ["O", 0.3166, 0.3116, 0.9094], ["O", 0.3349, 0.2017, 0.6516], ["O", 0.8251, 0.4831, 0.8094], ["Al", 0.0476, 0.6792, 0.6595], ["O", 0.1304, 0.4439, 0.6987], ["Hf", 0.5291, 0.3826, 0.6733], ["O", 0.4164, 0.6963, 0.8615], ["O", 0.9048, 0.6987, 0.6464], ["O", 0.5632, 0.9683, 0.7596], ["Hf", 0.0586, 0.535, 0.921], ["O", 0.2202, 0.2154, 0.8598], ["Al", 0.8341, 0.3651, 0.6653], ["Al", 0.1772, 0.814, 0.7275], ["O", 0.1492, 0.3148, 0.6477], ["O", 0.0268, 0.7139, 0.8467], ["O", 0.9314, 0.3188, 0.92], ["Al", 0.0533, 0.5404, 0.7166], ["O", 0.4938, 0.4861, 0.644], ["Hf", 0.8463, 0.8214, 0.6696], ["N", 0.671, 0.353, 0.6522], ["Al", 0.1537, 0.4733, 0.6609], ["O", 0.0353, 0.8789, 0.899], ["Al", 0.57, 0.6646, 0.9405], ["Al", 0.2179, 0.3575, 0.7147], ["O", 0.9586, 0.1937, 0.7949], ["Al", 0.0529, 0.0171, 0.7246], ["Hf", 0.4967, 0.635, 0.6748], ["Al", 0.5049, 0.188, 0.9411], ["O", 0.5851, 0.2267, 0.7286], ["O", 0.6199, 0.6111, 0.7647], ["Al", 0.543, 0.2486, 0.8141], ["N", 0.4945, 0.0091, 0.9546], ["Al", 0.323, 0.9006, 0.9326], ["N", 0.8966, 0.5509, 0.9029], ["Hf", 0.9896, 0.1845, 0.9416], ["O", 0.2013, 0.8237, 0.6442], ["Al", 0.3229, 0.6497, 0.8935], ["Hf", 0.7272, 0.4837, 0.93], ["Hf", 0.236, 0.4996, 0.7832], ["Hf", 0.8918, 0.3195, 0.8146], ["Al", 0.1648, 0.1688, 0.6625], ["O", 0.4558, 0.6385, 0.9121], ["N", 0.1365, 0.7034, 0.6939], ["O", 0.4624, 0.9027, 0.8203], ["N", 0.6386, 0.8302, 0.9576], ["Hf", 0.5772, 0.6398, 0.8777], ["O", 0.4814, 0.7787, 0.6961], ["O", 0.5603, 0.3178, 0.9092], ["N", 0.4072, 0.088, 0.7954], ["N", 0.3214, 0.6328, 0.651], ["Hf", 0.7574, 0.6714, 0.7292], ["O", 0.8621, 0.2986, 0.7564], ["Al", 0.4368, 0.4594, 0.8213], ["O", 0.1808, 0.4697, 0.8914], ["O", 0.1832, 0.8494, 0.7995], ["Hf", 0.8105, 0.8119, 0.8251], ["O", 0.5189, 0.2333, 0.8509], ["O", 0.6796, 0.8649, 0.8026], ["O", 0.0263, 0.0045, 0.6488], ["O", 0.6925, 0.8215, 0.7339], ["O", 0.7447, 0.6387, 0.8519], ["O", 0.6722, 0.0636, 0.7067], ["O", 0.1533, 0.1721, 0.7013], ["O", 0.812, 0.1972, 0.651], ["Hf", 0.5588, 0.7557, 0.7677], ["Hf", 0.9982, 0.8407, 0.9394], ["Al", 0.9791, 0.2335, 0.7578], ["O", 0.4591, 0.6252, 0.8086], ["Al", 0.0832, 0.8824, 0.8629], ["N", 0.0044, 0.4969, 0.6482], ["O", 0.3695, 0.0602, 0.9131], ["O", 0.5528, 0.4098, 0.804], ["O", 0.462, 0.462, 0.8585], ["N", 0.2458, 0.7287, 0.9155], ["Al", 0.2289, 0.0106, 0.7794], ["Al", 0.6522, 0.9936, 0.9431], ["Al", 0.6897, 0.0411, 0.669], ["O", 0.9332, 0.0788, 0.7369], ["O", 0.3651, 0.2067, 0.9606], ["O", 0.6724, 0.8202, 0.8546], ["O", 0.8086, 0.1252, 0.963], ["O", 0.8373, 0.3485, 0.8574], ["N", 0.1697, 0.3256, 0.9592], ["N", 0.0773, 0.503, 0.8051], ["Al", 0.7124, 0.5334, 0.7855], ["O", 0.361, 0.9294, 0.7148], ["O", 0.6582, 0.776, 0.6468], ["Hf", 0.3866, 0.1983, 0.8814], ["O", 0.1285, 0.0791, 0.7905], ["Hf", 0.3443, 0.8154, 0.6758], ["Hf", 0.0954, 0.1692, 0.8232], ["Hf", 0.8567, 0.2057, 0.8845], ["O", 0.7126, 0.0481, 0.9069], ["O", 0.8417, 0.6682, 0.959], ["O", 0.6755, 0.6315, 0.9149], ["O", 0.524, 0.9737, 0.6508]]}, "structure_after_r2scan": {"lattice_angstrom": [[9.567, 5.524, 0.0], [-9.567, 5.524, 0.0], [0.0, 0.0, 46.125]], "sites_fractional": [["Ga", 0.0012, 0.4997, 0.6069], ["Ga", 0.1757, 0.8369, 0.6053], ["Ga", 0.0047, 0.0001, 0.6081], ["Ga", 0.1687, 0.3317, 0.6066], ["Ga", 0.3312, 0.6614, 0.6099], ["Ga", 0.3389, 0.1716, 0.6108], ["Ga", 0.5024, 0.4985, 0.6054], ["Ga", 0.6639, 0.8241, 0.6082], ["Ga", 0.5055, 0.9987, 0.6097], ["Ga", 0.666, 0.3354, 0.611], ["Ga", 0.8423, 0.6665, 0.6071], ["Ga", 0.8348, 0.1729, 0.6098], ["N", 0.1694, 0.6654, 0.593], ["N", 0.3433, 0.0078, 0.5954], ["N", 0.1706, 0.1657, 0.5946], ["N", 0.3342, 0.4984, 0.5935], ["N", 0.4996, 0.8294, 0.5951], ["N", 0.5015, 0.3308, 0.5941], ["N", 0.6737, 0.6647, 0.5935], ["N", 0.8331, 0.0005, 0.5971], ["N", 0.6676, 0.1678, 0.5954], ["N", 0.8333, 0.4976, 0.5938], ["N", 0.0061, 0.8367, 0.5933], ["N", 0.001, 0.331, 0.594], ["Ga", 0.1673, 0.6659, 0.5515], ["Ga", 0.3359, 0.0025, 0.5525], ["Ga", 0.168, 0.1666, 0.5521], ["Ga", 0.3332, 0.5005, 0.5517], ["Ga", 0.4992, 0.8325, 0.5526], ["Ga", 0.5004, 0.332, 0.5522], ["Ga", 0.668, 0.6665, 0.5515], ["Ga", 0.8331, 0.0006, 0.553], ["Ga", 0.6665, 0.1672, 0.5529], ["Ga", 0.8325, 0.4991, 0.552], ["Ga", 0.0005, 0.8337, 0.5515], ["Ga", 0.9996, 0.3328, 0.5518], ["N", 0.0, 0.5, 0.5381], ["N", 0.1667, 0.8333, 0.5381], ["N", 0.0, 0.0, 0.5381], ["N", 0.1667, 0.3333, 0.5381], ["N", 0.3333, 0.6667, 0.5381], ["N", 0.3333, 0.1667, 0.5381], ["N", 0.5, 0.5, 0.5381], ["N", 0.6667, 0.8333, 0.5381], ["N", 0.5, 0.0, 0.5381], ["N", 0.6667, 0.3333, 0.5381], ["N", 0.8333, 0.6667, 0.5381], ["N", 0.8333, 0.1667, 0.5381], ["Ga", 0.0, 0.5, 0.4957], ["Ga", 0.1667, 0.8333, 0.4957], ["Ga", 0.0, 0.0, 0.4957], ["Ga", 0.1667, 0.3333, 0.4957], ["Ga", 0.3333, 0.6667, 0.4957], ["Ga", 0.3333, 0.1667, 0.4957], ["Ga", 0.5, 0.5, 0.4957], ["Ga", 0.6667, 0.8333, 0.4957], ["Ga", 0.5, 0.0, 0.4957], ["Ga", 0.6667, 0.3333, 0.4957], ["Ga", 0.8333, 0.6667, 0.4957], ["Ga", 0.8333, 0.1667, 0.4957], ["N", 0.1667, 0.6667, 0.4818], ["N", 0.3333, 1.0, 0.4818], ["N", 0.1667, 0.1667, 0.4818], ["N", 0.3333, 0.5, 0.4818], ["N", 0.5, 0.8333, 0.4818], ["N", 0.5, 0.3333, 0.4818], ["N", 0.6667, 0.6667, 0.4818], ["N", 0.8333, 1.0, 0.4818], ["N", 0.6667, 0.1667, 0.4818], ["N", 0.8333, 0.5, 0.4818], ["N", 0.0, 0.8333, 0.4818], ["N", 1.0, 0.3333, 0.4818], ["Ga", 0.1667, 0.6667, 0.4394], ["Ga", 0.3333, 1.0, 0.4394], ["Ga", 0.1667, 0.1667, 0.4394], ["Ga", 0.3333, 0.5, 0.4394], ["Ga", 0.5, 0.8333, 0.4394], ["Ga", 0.5, 0.3333, 0.4394], ["Ga", 0.6667, 0.6667, 0.4394], ["Ga", 0.8333, 1.0, 0.4394], ["Ga", 0.6667, 0.1667, 0.4394], ["Ga", 0.8333, 0.5, 0.4394], ["Ga", 0.0, 0.8333, 0.4394], ["Ga", 1.0, 0.3333, 0.4394], ["N", 0.0, 0.5, 0.4255], ["N", 0.1667, 0.8333, 0.4255], ["N", 0.0, 0.0, 0.4255], ["N", 0.1667, 0.3333, 0.4255], ["N", 0.3333, 0.6667, 0.4255], ["N", 0.3333, 0.1667, 0.4255], ["N", 0.5, 0.5, 0.4255], ["N", 0.6667, 0.8333, 0.4255], ["N", 0.5, 0.0, 0.4255], ["N", 0.6667, 0.3333, 0.4255], ["N", 0.8333, 0.6667, 0.4255], ["N", 0.8333, 0.1667, 0.4255], ["Ga", 0.0, 0.5, 0.3831], ["Ga", 0.1667, 0.8333, 0.3831], ["Ga", 0.0, 0.0, 0.3831], ["Ga", 0.1667, 0.3333, 0.3831], ["Ga", 0.3333, 0.6667, 0.3831], ["Ga", 0.3333, 0.1667, 0.3831], ["Ga", 0.5, 0.5, 0.3831], ["Ga", 0.6667, 0.8333, 0.3831], ["Ga", 0.5, 0.0, 0.3831], ["Ga", 0.6667, 0.3333, 0.3831], ["Ga", 0.8333, 0.6667, 0.3831], ["Ga", 0.8333, 0.1667, 0.3831], ["N", 0.1667, 0.6667, 0.3692], ["N", 0.3333, 1.0, 0.3692], ["N", 0.1667, 0.1667, 0.3692], ["N", 0.3333, 0.5, 0.3692], ["N", 0.5, 0.8333, 0.3692], ["N", 0.5, 0.3333, 0.3692], ["N", 0.6667, 0.6667, 0.3692], ["N", 0.8333, 1.0, 0.3692], ["N", 0.6667, 0.1667, 0.3692], ["N", 0.8333, 0.5, 0.3692], ["N", 0.0, 0.8333, 0.3692], ["N", 1.0, 0.3333, 0.3692], ["H", 0.3333, 1.0, 0.3471], ["H", 0.1667, 0.1667, 0.3471], ["H", 0.3333, 0.5, 0.3471], ["H", 0.5, 0.8333, 0.3471], ["H", 0.6667, 0.6667, 0.3471], ["H", 0.6667, 0.1667, 0.3471], ["H", 0.8333, 0.5, 0.3471], ["H", 0.0, 0.8333, 0.3471], ["H", 1.0, 0.3333, 0.3471], ["Ga", 0.9967, 0.5014, 0.9995], ["Ga", 0.167, 0.8382, 0.999], ["Ga", 0.9966, 0.0013, 0.0002], ["Ga", 0.1612, 0.3333, 0.9996], ["Ga", 0.3341, 0.67, 0.0066], ["Ga", 0.3344, 0.1714, 0.0004], ["Ga", 0.4991, 0.4995, 0.0011], ["Ga", 0.6639, 0.8344, 0.9972], ["Ga", 0.4954, 0.0023, 0.9965], ["Ga", 0.666, 0.3328, 0.9987], ["Ga", 0.8292, 0.6627, 0.0], ["Ga", 0.823, 0.1622, 0.0023], ["N", 0.1664, 0.6713, 0.0136], ["N", 0.3314, 0.0024, 0.0131], ["N", 0.1643, 0.1661, 0.0139], ["N", 0.3304, 0.5002, 0.0142], ["N", 0.499, 0.8385, 0.014], ["N", 0.4994, 0.336, 0.0149], ["N", 0.6647, 0.6679, 0.0133], ["N", 0.8303, 0.9969, 0.0144], ["N", 0.6588, 0.1634, 0.0145], ["N", 0.8323, 0.5006, 0.0143], ["N", 0.998, 0.8333, 0.0126], ["N", 0.9944, 0.333, 0.0136], ["Ga", 0.1652, 0.6675, 0.0566], ["Ga", 0.3342, 0.0007, 0.0556], ["Ga", 0.1666, 0.1662, 0.0561], ["Ga", 0.3331, 0.4986, 0.057], ["Ga", 0.5022, 0.8367, 0.0563], ["Ga", 0.5006, 0.3335, 0.0564], ["Ga", 0.6668, 0.6675, 0.0557], ["Ga", 0.8329, 0.999, 0.0562], ["Ga", 0.6648, 0.1662, 0.0561], ["Ga", 0.8324, 0.4995, 0.056], ["Ga", 0.9997, 0.8334, 0.0557], ["Ga", 0.9991, 0.3333, 0.056], ["N", 0.0, 0.5, 0.0702], ["N", 0.1667, 0.8333, 0.0702], ["N", 0.0, 0.0, 0.0702], ["N", 0.1667, 0.3333, 0.0702], ["N", 0.3333, 0.6667, 0.0702], ["N", 0.3333, 0.1667, 0.0702], ["N", 0.5, 0.5, 0.0702], ["N", 0.6667, 0.8333, 0.0702], ["N", 0.5, 0.0, 0.0702], ["N", 0.6667, 0.3333, 0.0702], ["N", 0.8333, 0.6667, 0.0702], ["N", 0.8333, 0.1667, 0.0702], ["Ga", 0.0, 0.5, 0.1126], ["Ga", 0.1667, 0.8333, 0.1126], ["Ga", 0.0, 0.0, 0.1126], ["Ga", 0.1667, 0.3333, 0.1126], ["Ga", 0.3333, 0.6667, 0.1126], ["Ga", 0.3333, 0.1667, 0.1126], ["Ga", 0.5, 0.5, 0.1126], ["Ga", 0.6667, 0.8333, 0.1126], ["Ga", 0.5, 0.0, 0.1126], ["Ga", 0.6667, 0.3333, 0.1126], ["Ga", 0.8333, 0.6667, 0.1126], ["Ga", 0.8333, 0.1667, 0.1126], ["N", 0.1667, 0.6667, 0.1265], ["N", 0.3333, 1.0, 0.1265], ["N", 0.1667, 0.1667, 0.1265], ["N", 0.3333, 0.5, 0.1265], ["N", 0.5, 0.8333, 0.1265], ["N", 0.5, 0.3333, 0.1265], ["N", 0.6667, 0.6667, 0.1265], ["N", 0.8333, 1.0, 0.1265], ["N", 0.6667, 0.1667, 0.1265], ["N", 0.8333, 0.5, 0.1265], ["N", 0.0, 0.8333, 0.1265], ["N", 1.0, 0.3333, 0.1265], ["Ga", 0.1667, 0.6667, 0.1689], ["Ga", 0.3333, 1.0, 0.1689], ["Ga", 0.1667, 0.1667, 0.1689], ["Ga", 0.3333, 0.5, 0.1689], ["Ga", 0.5, 0.8333, 0.1689], ["Ga", 0.5, 0.3333, 0.1689], ["Ga", 0.6667, 0.6667, 0.1689], ["Ga", 0.8333, 1.0, 0.1689], ["Ga", 0.6667, 0.1667, 0.1689], ["Ga", 0.8333, 0.5, 0.1689], ["Ga", 0.0, 0.8333, 0.1689], ["Ga", 1.0, 0.3333, 0.1689], ["N", 0.0, 0.5, 0.1828], ["N", 0.1667, 0.8333, 0.1828], ["N", 0.0, 0.0, 0.1828], ["N", 0.1667, 0.3333, 0.1828], ["N", 0.3333, 0.6667, 0.1828], ["N", 0.3333, 0.1667, 0.1828], ["N", 0.5, 0.5, 0.1828], ["N", 0.6667, 0.8333, 0.1828], ["N", 0.5, 0.0, 0.1828], ["N", 0.6667, 0.3333, 0.1828], ["N", 0.8333, 0.6667, 0.1828], ["N", 0.8333, 0.1667, 0.1828], ["Ga", 0.0, 0.5, 0.2252], ["Ga", 0.1667, 0.8333, 0.2252], ["Ga", 0.0, 0.0, 0.2252], ["Ga", 0.1667, 0.3333, 0.2252], ["Ga", 0.3333, 0.6667, 0.2252], ["Ga", 0.3333, 0.1667, 0.2252], ["Ga", 0.5, 0.5, 0.2252], ["Ga", 0.6667, 0.8333, 0.2252], ["Ga", 0.5, 0.0, 0.2252], ["Ga", 0.6667, 0.3333, 0.2252], ["Ga", 0.8333, 0.6667, 0.2252], ["Ga", 0.8333, 0.1667, 0.2252], ["N", 0.1667, 0.6667, 0.2391], ["N", 0.3333, 1.0, 0.2391], ["N", 0.1667, 0.1667, 0.2391], ["N", 0.3333, 0.5, 0.2391], ["N", 0.5, 0.8333, 0.2391], ["N", 0.5, 0.3333, 0.2391], ["N", 0.6667, 0.6667, 0.2391], ["N", 0.8333, 1.0, 0.2391], ["N", 0.6667, 0.1667, 0.2391], ["N", 0.8333, 0.5, 0.2391], ["N", 0.0, 0.8333, 0.2391], ["N", 1.0, 0.3333, 0.2391], ["H", 0.3333, 1.0, 0.2612], ["H", 0.1667, 0.1667, 0.2612], ["H", 0.3333, 0.5, 0.2612], ["H", 0.5, 0.8333, 0.2612], ["H", 0.6667, 0.6667, 0.2612], ["H", 0.6667, 0.1667, 0.2612], ["H", 0.8333, 0.5, 0.2612], ["H", 0.0, 0.8333, 0.2612], ["H", 1.0, 0.3333, 0.2612], ["N", 0.6638, 0.6018, 0.6913], ["O", 0.7546, 0.4994, 0.7505], ["O", 0.4789, 0.4985, 0.96], ["O", 0.8667, 0.4241, 0.7027], ["O", 0.9443, 0.2088, 0.8463], ["O", 0.9829, 0.9535, 0.841], ["Al", 0.3276, 0.3368, 0.9464], ["Hf", 0.8512, 0.5468, 0.8592], ["O", 0.9861, 0.9973, 0.9579], ["Al", 0.7541, 0.3519, 0.7345], ["Al", 0.1812, 0.3115, 0.8868], ["O", 0.7979, 0.979, 0.6806], ["Al", 0.3167, 0.9463, 0.8243], ["O", 0.3547, 0.6645, 0.7598], ["O", 0.3755, 0.4397, 0.6969], ["N", 0.9269, 0.8446, 0.7096], ["Al", 0.5158, 0.7889, 0.8316], ["O", 0.2548, 0.3629, 0.8106], ["O", 0.8465, 0.7131, 0.7931], ["O", 0.1668, 0.8663, 0.9578], ["Al", 0.7666, 0.9866, 0.7181], ["O", 0.0142, 0.1713, 0.8993], ["N", 0.0695, 0.6544, 0.7492], ["Al", 0.5389, 0.0373, 0.792], ["N", 0.1531, 0.3594, 0.7511], ["O", 0.1646, 0.969, 0.7424], ["N", 0.6599, 0.329, 0.9593], ["O", 0.6681, 0.2, 0.8059], ["O", 0.2566, 0.9862, 0.8559], ["Al", 0.526, 0.0543, 0.7275], ["O", 0.0198, 0.5393, 0.9614], ["Hf", 0.0165, 0.6497, 0.7915], ["O", 0.3079, 0.3087, 0.9093], ["O", 0.3308, 0.2002, 0.6517], ["O", 0.8174, 0.4837, 0.8097], ["Al", 0.0456, 0.681, 0.6596], ["O", 0.125, 0.445, 0.6985], ["Hf", 0.5309, 0.3839, 0.6747], ["O", 0.4089, 0.6971, 0.8614], ["O", 0.9027, 0.7007, 0.6466], ["O", 0.5556, 0.9739, 0.7589], ["Hf", 0.0495, 0.5344, 0.9207], ["O", 0.2113, 0.2145, 0.8595], ["Al", 0.8322, 0.3677, 0.6651], ["Al", 0.1718, 0.8177, 0.727], ["O", 0.1472, 0.3158, 0.6476], ["O", 0.0186, 0.7159, 0.8475], ["O", 0.9246, 0.3179, 0.9202], ["Al", 0.0491, 0.5428, 0.7166], ["O", 0.4914, 0.4846, 0.6447], ["Hf", 0.8462, 0.8265, 0.6699], ["N", 0.6681, 0.3538, 0.652], ["Al", 0.1508, 0.4741, 0.661], ["O", 0.0287, 0.8841, 0.8988], ["Al", 0.5597, 0.6623, 0.9401], ["Al", 0.2116, 0.3594, 0.715], ["O", 0.9525, 0.1992, 0.7947], ["Al", 0.0476, 0.0202, 0.7251], ["Hf", 0.4918, 0.6335, 0.6751], ["Al", 0.4987, 0.1861, 0.9407], ["O", 0.5786, 0.2337, 0.725], ["O", 0.6127, 0.611, 0.7647], ["Al", 0.5363, 0.2498, 0.8143], ["N", 0.4871, 0.0066, 0.9546], ["Al", 0.315, 0.8995, 0.9322], ["N", 0.8888, 0.5566, 0.9034], ["Hf", 0.9828, 0.1815, 0.9413], ["O", 0.1991, 0.8251, 0.6441], ["Al", 0.3123, 0.6486, 0.893], ["Hf", 0.7164, 0.4827, 0.9299], ["Hf", 0.2277, 0.4993, 0.7835], ["Hf", 0.8844, 0.3211, 0.8154], ["Al", 0.1629, 0.1714, 0.663], ["O", 0.4441, 0.637, 0.9122], ["N", 0.1349, 0.7054, 0.6938], ["O", 0.4546, 0.9036, 0.82], ["N", 0.6308, 0.8276, 0.9576], ["Hf", 0.5672, 0.6412, 0.8774], ["O", 0.4765, 0.7787, 0.6959], ["O", 0.5519, 0.3174, 0.9092], ["N", 0.3999, 0.0897, 0.7955], ["N", 0.3185, 0.633, 0.6509], ["Hf", 0.7539, 0.6732, 0.7297], ["O", 0.8499, 0.2948, 0.7545], ["Al", 0.4293, 0.4602, 0.8216], ["O", 0.1718, 0.468, 0.8909], ["O", 0.1744, 0.8502, 0.7994], ["Hf", 0.8015, 0.8121, 0.8252], ["O", 0.5131, 0.2352, 0.851], ["O", 0.6719, 0.8658, 0.8022], ["O", 0.0243, 0.007, 0.6489], ["O", 0.6865, 0.822, 0.7337], ["O", 0.735, 0.6392, 0.8519], ["O", 0.6658, 0.0648, 0.7063], ["O", 0.1472, 0.1742, 0.7015], ["O", 0.8104, 0.1997, 0.6506], ["Hf", 0.5525, 0.7562, 0.7676], ["Hf", 0.9898, 0.8352, 0.9386], ["Al", 0.9697, 0.2348, 0.7575], ["O", 0.4544, 0.6264, 0.809], ["Al", 0.0752, 0.8855, 0.8626], ["N", 0.0025, 0.4991, 0.648], ["O", 0.363, 0.0595, 0.9129], ["O", 0.5448, 0.4105, 0.8042], ["O", 0.452, 0.4617, 0.8589], ["N", 0.2343, 0.7283, 0.9144], ["Al", 0.2214, 0.0121, 0.7794], ["Al", 0.6448, 0.991, 0.943], ["Al", 0.6871, 0.0442, 0.6689], ["O", 0.9262, 0.0793, 0.7371], ["O", 0.3595, 0.2048, 0.9606], ["O", 0.6644, 0.8224, 0.8544], ["O", 0.8026, 0.122, 0.9629], ["O", 0.8349, 0.3529, 0.8583], ["N", 0.1623, 0.3203, 0.9593], ["N", 0.0685, 0.5047, 0.8048], ["Al", 0.704, 0.5328, 0.7858], ["O", 0.3567, 0.9337, 0.7139], ["O", 0.6554, 0.7751, 0.6471], ["Hf", 0.3783, 0.1972, 0.8811], ["O", 0.1189, 0.0787, 0.7901], ["Hf", 0.3419, 0.8182, 0.6759], ["Hf", 0.0868, 0.1698, 0.8228], ["Hf", 0.8499, 0.205, 0.8845], ["O", 0.7063, 0.0477, 0.9071], ["O", 0.8327, 0.6661, 0.9593], ["O", 0.6656, 0.6315, 0.9145], ["O", 0.522, 0.9761, 0.6504]]}, "definitions": "The barrier for holes is the channel's valence edge less the insulator's, and that for electrons is the insulator's conduction edge less the channel's. By our own rule, the glass's valence edge passes over one filled level for every 20 anions, which in oxides usually puts it 0.2 to 0.7 eV under the highest, and with nitrogen can put it further. Its conduction edge passes over up to as many empty levels that are spread over fewer than ten atoms.", "run_times": ["r²SCAN and HSE06 on the channel's crystal (4 atoms): 11 s on 16 vCPUs (Intel Xeon).", "melt, quench and vibrations of the glass with PET-MAD, 6 runs (115 atoms): 997 to 3,422 s each on 4 vCPUs (AMD EPYC, Intel Xeon).", "r²SCAN relaxation of the glass in the DFT code, 6 runs (115 atoms): 173 to 514 s each on 16 vCPUs (AMD EPYC, Intel Xeon).", "levels of the glass in the DFT code, once with HSE06 and twice with dielectric-dependent PBE0, 6 runs (115 atoms): 279 to 672 s each on 16 vCPUs (AMD EPYC, Intel Xeon).", "melt and quench of the insulator on the channel with PET-MAD, 10 runs (296 atoms): 812 to 3,243 s each on 16 vCPUs (AMD EPYC, Intel Xeon).", "r²SCAN relaxation of the stack in the DFT code, 10 runs (386 atoms): 370 to 688 s each on 16 vCPUs (AMD EPYC, Intel Xeon)."]}